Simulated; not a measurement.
{"formula": "NiAl2Si", "space_group": "P-3m1", "property": "plasma frequency and Fermi velocity", "method": {"name": "r²SCAN", "program": "The DFT code and BoltzTraP2 26.3.1", "known_error": "In our tests on 28 metals, its plasma frequencies missed the measured ones by 13% in the median and were mostly too high, most of all in the magnets Fe and FeSn, at 1.7 and 2.6 times the measured."}, "notes": ["BoltzTraP2 interpolated the bands from 394 irreducible k-points. The sums over the Fermi surface are at 300 K, without spin–orbit coupling. The plasma frequency is Drude's, unscreened. All electrons are taken to have one mean free path λ, which isn't calculated. Correlations that make electrons heavier are left out."], "values": {"plasma_frequency_eV": 6.5, "rms_fermi_velocity_1e5_m_per_s": 10.4, "resistivity_times_mean_free_path_1e-16_ohm_m2": 12.2, "lowest_plasma_frequency_eV": 6.09, "highest_plasma_frequency_eV": 7.26, "resistivity_times_mean_free_path_along_best_axis_1e-16_ohm_m2": 9.97, "resistivity_times_mean_free_path_along_worst_axis_1e-16_ohm_m2": 13.7}, "structure": {"cell": {"a": 3.929, "c": 4.517}, "sites": [["Ni", "1a", 0, 0, 0], ["Al", "2d", "1/3", "2/3", 0.1986], ["Si", "1b", 0, 0, 0.5]], "relaxed_in": "r²SCAN", "starting_structure": "a calculated one from the Alexandria database"}, "ground_state": {"method": "r²SCAN", "program": "dft", "energy_above_hull_meV_per_atom": 92, "magnetic_order": "none"}, "notes_on_the_results": {"notes": ["The plasma frequency is 6.09 eV in the ab plane and 7.26 along c, with a root mean square of 6.50. On their own k-mesh, these sums have 0.23 states per eV and atom at the Fermi level.", "The resistivity times λ is 13.7 × 10⁻¹⁶ Ω m² in the ab plane and 9.97 along c, with a harmonic mean of 12.2."]}, "run_times": {"this_property": ["r²SCAN single point with band energies, 3 runs (4 atoms, 900 k-points): from 7 s (bands at 394 k-points) to 11 s (bands at 131 k-points) on 4 vCPUs (Intel Xeon), summing to 27 s.", "BoltzTraP2, band interpolation and Boltzmann transport, 2 runs (4 atoms, 4 bands): 7 s (394 irreducible k-points) and 9 s (131 irreducible k-points) on 4 vCPUs (Intel Xeon).", "Together these used 2.9 vCPU-minutes."]}}